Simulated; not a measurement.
{"formula": "Ba4(CN2)N2", "space_group": "Pnma", "property": "orbital make-up of the electronic states", "method": {"name": "r²SCAN, with Löwdin's projections of the states", "program": "our DFT code", "known_error": "In our tests on 61 crystals, our DFT code and VASP agreed within 0.05 eV on a centre and 1 point on a share nine times in ten, but another choice of orbitals often changes a share by 10 to 60% of itself, and typically moves a centre by 0.1 eV, or by 0.3 for an early metal's d and 0.7 for a metal's p."}, "notes": ["Our DFT code projects the states on free atoms' orbitals, made orthogonal by Löwdin's method, and our own script averages over energy, so counts and shares are approximate.", "A shell's centre is the mean energy of the middle 80% of its filled states, over all its element's atoms, and its marks are the means around their 10% and 90% points. Its count includes its share of the bonds, so a formally empty shell has one too.", "What a shell has below the lowest energy that is counted, as in the 2s bands of N, O and F, is left out, so its count can be short.", "Energies are from the valence-band top, and states are counted down to −12 eV, or −17 for Ba 5p. A shell may have gaps between its marks, so its centre is a mean and needn't be a level. Weight in a distant band can pull a mark far out, and the centre too.", "The shares of the highest filled and the lowest empty state are means over any states that are degenerate with them. Those within 0.3 eV can differ, since a flatter band nearby can outweigh that state.", "The rest of the states lies in shells that aren't named, such as most elements' outer s, or in no orbital, as between the atoms. Most metals' empty p shells aren't projected on, so their neighbours' counts and shares take in part of that weight.", "The empty d shell of Ba is projected on for the shares, and not for the counts.", "The d shell of Ba is wide enough to take in part of the neighbours' states, so its weight in the filled states can be too high.", "These states are calculated without spin–orbit coupling, which would split Ba 5p.", "The remaining notes are on the crystal's structure and ground state.", "The gap in r²SCAN is typically 20 to 30% too narrow, by our tests."], "caution": "The crystal's structure or ground state is in some doubt; see the notes after the results.", "structure": {"cell": {"a": 13.131, "b": 3.999, "c": 15.083}, "sites": [["Ba", "4c", 0.0672, 0.25, 0.197], ["Ba", "4c", 0.1901, 0.25, 0.7568], ["Ba", "4c", 0.3631, 0.25, 0.4679], ["Ba", "4c", 0.4017, 0.25, 0.9187], ["C", "4c", 0.3424, 0.25, 0.1069], ["N", "4c", 0.0408, 0.25, 0.8661], ["N", "4c", 0.2042, 0.25, 0.3497], ["N", "4c", 0.2517, 0.25, 0.0857], ["N", "4c", 0.4333, 0.25, 0.1282]], "relaxed_in": "r²SCAN", "starting_structure": "a calculated one from the Materials Project"}, "values": {"filled_shells": {"Ba 5p": {"electrons_per_atom": 5.9, "centre_eV": -12.69, "lower_mark_eV": -13.8, "upper_mark_eV": -11.4}, "C 2p": {"electrons_per_atom": 2.0, "centre_eV": -6.45, "lower_mark_eV": -6.6, "upper_mark_eV": -6.2}, "N 2p": {"electrons_per_atom": 4.4, "centre_eV": -2.18, "lower_mark_eV": -6.6, "upper_mark_eV": -0.3}}, "shares_within_0.3_eV_of_the_valence_band_top_percent": {"N 2p": 73, "Ba 5d": 19, "the rest": 8}, "shares_within_0.3_eV_of_the_conduction_band_bottom_percent": {"Ba 5d": 80, "N 2p": 5, "C 2p": 2, "the rest": 14}, "shares_of_the_highest_filled_state_percent": {"N 2p": 73, "Ba 5d": 19, "the rest": 8}, "shares_of_the_lowest_empty_state_percent": {"Ba 5d": 83, "N 2p": 5, "C 2p": 1, "the rest": 11}}, "ground_state": {"method": "r²SCAN", "program": "our DFT code", "energy_above_hull_meV_per_atom": 0, "magnetic_order": "none"}, "notes_on_the_results": {"notes": ["The highest energy at which Ba 5p holds most of the states is −12.03 eV, and the next band begins 1.25 eV above that.", "The remaining notes are on the crystal's structure and ground state.", "The crystal's relaxation moved far from the starting structure."]}, "run_times": {"this_property": ["Our DFT code, r²SCAN single point with density of states, 2 runs (36 atoms, 63 k-points, 280-point k-mesh for the density of states): 2.1 min each on 16 vCPUs (AMD EPYC).", "Of these, the runs added for the analysis of the shells (methods run: r²SCAN) used 34 vCPU-minutes.", "Of these, the runs added for the analysis of the band edges (methods run: r²SCAN) used 33 vCPU-minutes.", "A calculation may also rest on runs that weren't added for it."]}}